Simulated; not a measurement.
{"property": "formation energy and charge levels of a defect in a 2D semiconductor or insulator", "host": "monolayer MoTe₂ (2H)", "formula": "MoTe2", "defect": "Ca on a site of Te", "symbol": "Ca_Te", "series": ["Atoms on a site of Te, in monolayer MoTe₂, with what is put in changing", "Monolayers with Ca on the site of an anion, with the host changing"], "method": "Plane-wave PAW DFT in our DFT code, on a free-standing monolayer that repeats only in its plane, with no symmetry and no vibrations. r²SCAN+rVV10 made 108 rough relaxations in a cell of 36 sites at one k-point, from different sites, remade bonds, random moves and net spins, and from the lowest neutral shapes among 120 relaxations in a learned potential. The search had no starts from the learned potential PET-MAD. In 3,051 other cases its starts gave a neutral form over 0.1 eV (4% of a typical gap) below the other first starts' in 1.0%, and such a form of another defect in 2.4%. That test covered only neutral states. r²SCAN+rVV10 relaxed the lowest few at each charge in the main cell of 108 sites at Γ, and HSE06, which has no dispersion here, relaxed the lowest few of those, and each charge's shape at the next. r²SCAN+rVV10 also tried HSE06's lowest. rev-vdW-DF2 relaxed only r²SCAN+rVV10's lowest, or failing that HSE06's. Each of these three functionals has its own lattice, which is held. Forces were brought under 0.025 eV/Å. The charges from −2 to +2 were tried. The screened hybrid is a single point on HSE06's structure. It is r²SCAN with a share of exact exchange that follows the sheet's calculated screening, from 5% at short range to 100% at long range. Spin–orbit coupling is only in the values that name it, which are single points with any moment along the normal. Each listed charge's lowest state in the main cell was tested by our DFT code's search for lower electronic states. A charged cell is corrected to a lone defect by our own form of the dielectric-slab correction (after Komsa and others, Phys. Rev. X 4, 031044), with r²SCAN+rVV10's static polarisabilities and the far atoms' potentials.", "lab_check_and_known_error": "This kind missed its lab check for levels, sites and ionisation energies, and passed it for the type of doping. The levels were measured by tunnelling in Mo and W dichalcogenides on substrates, while these sheets are free, and are themselves uncertain by 0.1 to 0.35 eV. With spin–orbit shifts added, HSE06's one-electron levels missed 21 measured depths by 0.30 eV on average (14% of the gap, against a mark of 10%), mostly by being shallower, and ordered 87% of clearly different pairs rightly. Its charge transition levels missed 12 by 0.29 eV (15%), the screened hybrid's by 0.27 (14%), and both ordered only 55% rightly. HSE06 had the measured type of doping in 24 of 26 cases, and the site, shape or spin in 10 of 14, some of them measured on thicker crystals, and two hosts' ionisation energies missed by 3% on average. Before doubtful measurements were set aside those were 25 of 29, 10 of 15 and, for three hosts, 6%. No formation energy was checked against a measurement. In r²SCAN+rVV10, and mostly in Mo and W dichalcogenides, a cell about twice as large moved formation energies and levels by 0.02 eV on average (under 1% of the mean energy or gap), though a shallow carrier's can move by 0.2. In that functional VASP repeated 49 formation energies to 0.02 eV on average (0.7% of their mean size), and 99 levels to under 0.01 eV (0.3% of the gap). In 59 cases from across this kind, a search with three times the starts found an HSE06 state that was over 0.1 eV lower (4% of a typical gap) at 10 of 195 charges, by up to 0.85 eV, though at none in a Mo or W dichalcogenide.", "definitions": "A defect counts as named while its guests stay near their sites and no other atom leaves its own by most of a bond. Other defects of the same atoms, such as swaps, weren't searched in full. Charge transition levels are thermodynamic, between the lowest shapes and spins found at each charge, and include the weakly screened energy of charging a sheet in vacuum. Of the band gaps, only the screened hybrid's and G₀W₀'s have that energy too, so a level just beyond another method's edge (a negative depth) can be inside a free sheet's gap. The screened hybrid's depths can be a few tenths of an eV too large, as its gap is mostly wider than G₀W₀'s and lacks spin–orbit coupling. A substrate or a dielectric would narrow the gap, and make donors and acceptors shallower. A carrier spreads over the cell if its mean weight on the outer half of the atoms is over 60% of that on all. A charge that is only such a carrier isn't counted, and a method that doesn't hold a charge has no value for its levels. A defect that is positive at mid-gap acts as a donor, and one that is negative as an acceptor, while a neutral one may still be a deep trap. There two charges are given where a level lies within 0.1 eV, and a neutral defect's spread carrier counts as given up. The screening length is 2π times the in-plane polarisability. One-electron levels are Kohn–Sham eigenvalues above that method's valence band, aligned by the far atoms with no charge correction. They're among the ten bands on either side of the last filled one, less those that spread over the cell. Without spin or spin–orbit coupling each holds two electrons. HSE06's solid reservoirs have r²SCAN+rVV10's cells, which are scaled to its own minimum unless they hold layers, chains or molecules. In a limit that is rich in one of the host's elements, the monolayer sets the other's, and no further compound is considered. A method in which the monolayer is unstable against its elements has no such limits. Heights count from the bent sheet, and nearest atoms are in Å from the defect's middle, with z along the normal. Moments are Hirshfeld's. A small v is a vacancy.", "notes": ["Ca_Te(+1) has opposed moments in HSE06, which favours them, so it may be a broken-symmetry stand-in for the true spin state. Its largest moment is 0.8 μB there, and 0.6 in r²SCAN+rVV10.", "Ca_Te(-1) has opposed moments in HSE06, which favours them, so it may be a broken-symmetry stand-in for the true spin state. Its largest moment is 0.8 μB there, and 0.6 in r²SCAN+rVV10.", "In HSE06 the level to the charge -2 lies well inside the conduction band, and isn't listed."], "host_values": {"lattice_constants_Å": {"HSE06": [3.512], "r²SCAN+rVV10": [3.54], "rev-vdW-DF2": [3.538]}, "bonds_in_HSE06_Å": {"Mo–Te": [2.7]}, "band_gap_eV": {"HSE06": 1.57, "screened hybrid": 1.9, "r²SCAN+rVV10": 1.17, "rev-vdW-DF2": 1.11, "r²SCAN+rVV10 with spin–orbit coupling": 1.04, "G₀W₀ from r²SCAN, on HSE06's structure": 1.67}, "valence_band_from_the_vacuum_eV": {"HSE06": -5.22, "screened hybrid": -5.4, "r²SCAN+rVV10": -5.08, "rev-vdW-DF2": -5.08, "r²SCAN+rVV10 with spin–orbit coupling": -4.95}, "static_screening_length_in_r²SCAN+rVV10_Å": 67.6, "carriers_trapped_by_the_perfect_sheet": {"about": "In the same cells and methods, the sheet with no defect was searched for a pair of holes or of electrons that traps itself, from joined atoms and broken bonds, and in HSE06 for a single carrier, from a few distortions. A positive depth means that they are lower trapped than in the band, and a negative one that the state is metastable. No barrier to trapping was calculated, and none of this was checked against a measurement.", "states": [{"carriers": "an electron", "structure_in_HSE06": "No bond is made or broken. The largest moment is 0.78 μB, on Mo.", "transition": "(0/-1)", "below_the_conduction_band_eV": {"HSE06": -0.06, "screened hybrid": 0.02}}, {"carriers": "two electrons", "structure_in_HSE06": "No bond is made or broken. The largest moment is 0.80 μB, on Mo.", "transition": "(0/-2)", "below_the_conduction_band_eV": {"HSE06": -0.33, "screened hybrid": -0.24}}]}, "formation_energy_eV_per_formula_unit": {"HSE06": -1.0, "r²SCAN+rVV10": -0.66, "rev-vdW-DF2": -0.53}}, "formation_energy_when_neutral_eV": {"from fcc Ca and solid Te (P3_121)": {"HSE06": 0.85, "r²SCAN+rVV10": 0.77, "rev-vdW-DF2": 0.92}, "on the two limits": "They are lower bounds, since a guest's own compounds with the host's elements may form first, which can raise them by several eV.", "Mo-rich, with Ca from fcc Ca": {"HSE06": 0.35, "r²SCAN+rVV10": 0.44, "rev-vdW-DF2": 0.66}, "Te-rich, with Ca from fcc Ca": {"HSE06": 0.85, "r²SCAN+rVV10": 0.77, "rev-vdW-DF2": 0.92}}, "charge_with_the_Fermi_level_at_mid_gap": {"HSE06": "0", "screened hybrid": "0", "r²SCAN+rVV10": "0", "rev-vdW-DF2": "0"}, "charges_stable_within_the_gap": {"HSE06": [1, 0, -1], "screened hybrid": [1, 0, -1]}, "charge_transition_levels": [{"transition": "(+2/+1)", "from_the_vacuum_eV": {"HSE06": -5.61, "screened hybrid": -5.57, "r²SCAN+rVV10": -5.6, "rev-vdW-DF2": -5.54, "r²SCAN+rVV10 with spin–orbit coupling": -5.57}, "above_the_valence_band_eV": {"HSE06": -0.39, "screened hybrid": -0.17, "r²SCAN+rVV10": -0.53, "rev-vdW-DF2": -0.46, "r²SCAN+rVV10 with spin–orbit coupling": -0.63}, "below_the_conduction_band_eV": {"HSE06": 1.96, "screened hybrid": 2.07, "r²SCAN+rVV10": 1.7, "rev-vdW-DF2": 1.56, "r²SCAN+rVV10 with spin–orbit coupling": 1.66}}, {"transition": "(+1/0)", "from_the_vacuum_eV": {"HSE06": -4.93, "screened hybrid": -4.87, "r²SCAN+rVV10": -4.92, "rev-vdW-DF2": -4.84, "r²SCAN+rVV10 with spin–orbit coupling": -4.89}, "above_the_valence_band_eV": {"HSE06": 0.29, "screened hybrid": 0.52, "r²SCAN+rVV10": 0.16, "rev-vdW-DF2": 0.24, "r²SCAN+rVV10 with spin–orbit coupling": 0.05}, "below_the_conduction_band_eV": {"HSE06": 1.28, "screened hybrid": 1.38, "r²SCAN+rVV10": 1.01, "rev-vdW-DF2": 0.87, "r²SCAN+rVV10 with spin–orbit coupling": 0.98}}, {"transition": "(0/-1)", "from_the_vacuum_eV": {"HSE06": -3.8, "screened hybrid": -3.79, "r²SCAN+rVV10": -3.87, "rev-vdW-DF2": -4.02, "r²SCAN+rVV10 with spin–orbit coupling": -3.86}, "above_the_valence_band_eV": {"HSE06": 1.41, "screened hybrid": 1.61, "r²SCAN+rVV10": 1.2, "rev-vdW-DF2": 1.06, "r²SCAN+rVV10 with spin–orbit coupling": 1.08}, "below_the_conduction_band_eV": {"HSE06": 0.16, "screened hybrid": 0.29, "r²SCAN+rVV10": -0.03, "rev-vdW-DF2": 0.05, "r²SCAN+rVV10 with spin–orbit coupling": -0.05}}], "agreement_of_the_methods": "HSE06, r²SCAN+rVV10 and rev-vdW-DF2 agree on the sign of the formation energy from the elements, and span 0.15 eV, or 16% of the largest. HSE06, screened hybrid, r²SCAN+rVV10 and rev-vdW-DF2 agree on its charge at mid-gap. From the vacuum, the 4 functionals' (+2/+1) levels span 0.07 eV, or 4% of HSE06's gap. From the vacuum, the 4 functionals' (+1/0) levels span 0.09 eV, or 6% of HSE06's gap. From the vacuum, the 4 functionals' (0/-1) levels span 0.23 eV, or 15% of HSE06's gap.", "states": [{"charge": 2, "method": "HSE06", "net_spin_μB": 0, "structure": "One Ca lies 0.84 Å outwards from a site of Te, with 3 Mo at 3.29 Å and 6 Te at 3.48 Å.", "Bader_charges_e": ["Ca +1.49"], "one_electron_levels_in_the_gap_eV": {"HSE06": ["0.86 (×2): empty, 65% on Mo, 28% on Te, 7% on Ca"], "r²SCAN+rVV10 with spin–orbit coupling": ["0.36 (×4): empty"]}, "charge_correction_eV": 2.79, "nearest_atoms": ["Ca 0.00 0.00 2.53", "Mo -1.63 0.94 -0.16", "Mo 0.00 -1.88 -0.16", "Mo 1.63 0.94 -0.16", "Te 1.69 -2.92 1.72", "Te 1.69 2.93 1.72", "Te -3.38 0.00 1.72", "Te -1.69 2.93 1.72", "Te 3.38 0.00 1.72", "Te -1.69 -2.93 1.72", "Te 0.00 0.00 -2.06"]}, {"charge": 1, "method": "HSE06", "net_spin_μB": 1, "structure": "One Ca lies 0.69 Å outwards and 0.13 Å sideways from a site of Te, with 3 Mo at 3.19 (×2) and 3.23 Å and 6 Te at 3.35 (×2), 3.47, 3.49 and 3.55 (×2) Å.", "largest_moments_μB": ["Mo 0.75", "Mo 0.74", "Mo -0.48", "Mo -0.17", "Mo -0.07", "Mo -0.07", "Ca 0.06"], "Bader_charges_e": ["Ca +1.45"], "one_electron_levels_in_the_gap_eV": {"HSE06": ["0.01: up, filled, 69% on Mo, 29% on Te", "1.07: up, empty, 66% on Mo, 26% on Te, 8% on Ca", "1.04: down, empty, 66% on Mo, 26% on Te, 8% on Ca", "1.28: down, empty, 64% on Mo, 29% on Te, 8% on Ca"], "r²SCAN+rVV10 with spin–orbit coupling": ["0.55: empty", "0.58: empty", "0.74: empty"]}, "charge_correction_eV": 0.74, "nearest_atoms": ["Ca 0.00 0.00 2.38", "Mo 0.01 -2.01 -0.15", "Mo 1.73 0.79 -0.18", "Mo -1.72 0.80 -0.18", "Te -1.70 2.81 1.70", "Te 1.71 2.81 1.70", "Te -1.70 -3.05 1.71", "Te 1.71 -3.05 1.72", "Te 3.42 -0.14 1.73", "Te -3.41 -0.14 1.73", "Te 0.01 -0.11 -2.02"], "next_states_found": [{"higher_by_eV": {"HSE06": 0.43}, "net_spin_μB": 3, "structure": "One Ca lies 0.18 Å outwards from a site of Te, with 3 Mo at 3.18 Å and 7 Te at 3.28 and 3.49 (×6) Å."}]}, {"charge": 0, "method": "HSE06", "net_spin_μB": 2, "structure": "One Ca lies 0.58 Å outwards from a site of Te, with 3 Mo at 3.15 Å and 6 Te at 3.46 Å.", "largest_moments_μB": ["Mo 0.76", "Mo 0.76", "Mo 0.76", "Mo -0.20", "Mo -0.20", "Mo -0.20", "Ca 0.12"], "Bader_charges_e": ["Ca +1.41"], "one_electron_levels_in_the_gap_eV": {"HSE06": ["0.11 (×2): up, filled, 63% on Mo, 32% on Te, 5% on Ca", "1.45 (×2): down, empty, 64% on Mo, 28% on Te, 8% on Ca"], "r²SCAN+rVV10 with spin–orbit coupling": ["0.10: filled", "0.13: filled", "0.96 (×2): empty"]}, "nearest_atoms": ["Ca 0.00 0.00 2.28", "Mo 0.00 -1.97 -0.17", "Mo -1.71 0.99 -0.17", "Mo 1.71 0.99 -0.17", "Te -1.70 2.96 1.72", "Te 1.70 2.96 1.72", "Te 1.71 -2.95 1.71", "Te 3.41 -0.01 1.72", "Te -1.71 -2.95 1.71", "Te -3.41 -0.01 1.71", "Te 0.00 0.00 -1.98"], "next_states_found": [{"higher_by_eV": {"HSE06": 0.16}, "net_spin_μB": 0, "structure": "One Ca lies 0.57 Å outwards from a site of Te, with 3 Mo at 3.12 and 3.16 (×2) Å and 6 Te at 3.44 (×4) and 3.50 (×2) Å. Its moments are opposed (a broken-symmetry state), so this isn't a true gap between multiplets."}, {"higher_by_eV": {"HSE06": 0.32}, "net_spin_μB": 0, "structure": "One Ca lies 0.60 Å outwards and 0.18 Å sideways from a site of Te, with 3 Mo at 3.10 and 3.17 (×2) Å and 6 Te at 3.33 (×2), 3.38 (×2) and 3.63 (×2) Å. Of the host's atoms, these have drawn together: Mo–Mo from 3.51 to 3.06 Å."}]}, {"charge": -1, "method": "HSE06", "net_spin_μB": 1, "structure": "One Ca lies 0.48 Å outwards and 0.08 Å sideways from a site of Te, with 3 Mo at 3.10 Å and 6 Te at 3.41 (×3), 3.42 and 3.53 (×2) Å.", "largest_moments_μB": ["Mo 0.78", "Mo 0.66", "Mo -0.36", "Mo -0.14", "Mo -0.11", "Mo 0.05"], "Bader_charges_e": ["Ca +1.38"], "one_electron_levels_in_the_gap_eV": {"HSE06": ["0.33: up, filled, 66% on Mo, 29% on Te, 5% on Ca", "0.49: up, filled, 68% on Mo, 25% on Te, 7% on Ca", "0.09: down, filled, 76% on Mo, 24% on Te", "0.77: down, filled, 66% on Mo, 26% on Te, 9% on Ca"], "r²SCAN+rVV10 with spin–orbit coupling": ["0.37: filled", "0.49: filled", "0.64: filled"]}, "charge_correction_eV": 0.58, "nearest_atoms": ["Ca 0.00 0.00 2.18", "Mo -0.14 -2.02 -0.16", "Mo -1.83 0.88 -0.17", "Mo 1.73 0.98 -0.18", "Te -1.75 2.89 1.69", "Te 1.63 -2.96 1.69", "Te 1.67 2.92 1.72", "Te 3.38 -0.03 1.72", "Te -1.83 -2.99 1.72", "Te -3.50 -0.09 1.73", "Te -0.05 -0.03 -1.94"]}], "lowest_neutral_shapes_of_the_search": [{"method": "r²SCAN+rVV10, roughly, in the small cell", "above_the_lowest_eV": 0.0, "net_spin_μB": 2, "structure": "One Ca lies 0.57 Å outwards from a site of Te, with 3 Mo at 3.14 Å and 6 Te at 3.47 (×3) and 3.49 (×3) Å."}, {"method": "r²SCAN+rVV10, roughly, in the small cell", "above_the_lowest_eV": 0.18, "net_spin_μB": 0, "structure": "One Ca lies 0.61 Å outwards and 0.14 Å sideways from a site of Te, with 3 Mo at 3.12 and 3.16 (×2) Å and 6 Te at 3.38 (×3), 3.42 and 3.63 (×2) Å. Of the host's atoms, these have drawn together: Mo–Mo from 3.54 to 3.06 Å."}, {"method": "r²SCAN+rVV10, roughly, in the small cell", "above_the_lowest_eV": 0.63, "net_spin_μB": 0, "structure": "One Ca lies 0.28 Å outwards from a site of Te, with 7 Te at 2.91, 3.46 (×2), 3.52 and 3.54 (×3) Å and 3 Mo at 3.33 (×2) and 3.35 Å. Of the host's atoms, these have drawn together: Mo–Mo from 3.54 to 3.17 Å (×2)."}, {"method": "r²SCAN+rVV10, roughly, in the small cell", "above_the_lowest_eV": 1.38, "net_spin_μB": 0, "structure": "One Mo lies in the sheet's middle plane, in a hollow, with 2 Mo at 2.71 Å, 7 Te at 2.74 (×4), 2.86, 2.93 and 3.01 Å and 1 Ca at 3.55 Å. One Ca lies 0.23 Å outwards and 0.67 Å sideways from a site of Te, with 5 Te at 3.00, 3.21 (×2) and 3.25 (×2) Å and 3 Mo at 3.25 (×2) and 3.55 Å. A site of Mo is empty, and around it Te–Te is 3.32 (×2), 3.52 (×2), 4.07 and 4.18 Å, against 3.54 and 3.59 Å in the perfect sheet. Those two sites are 2.72 Å apart. Of the host's atoms, these have drawn together: Mo–Mo from 3.54 to 2.67 Å, Mo–Mo from 3.54 to 3.12 Å and Mo–Mo from 3.54 to 3.13 Å."}], "run_times": ["r²SCAN+rVV10 single point in our DFT code (36 atoms): 14 s on 4 vCPUs (AMD EPYC).", "r²SCAN+rVV10 rough relaxations of the search, up to eight in turn, in our DFT code, 24 runs (36 atoms): 91 to 1,465 s each on 4 vCPUs (AMD EPYC 9755).", "relaxations with a learned potential, and not DFT (36 atoms): 4 s on one shared H100.", "r²SCAN+rVV10 single point in our DFT code, 7 runs (108 atoms): 43 to 257 s each on 16 vCPUs (AMD EPYC, AMD EPYC 9755).", "r²SCAN+rVV10 relaxation in our DFT code, 13 runs (108 atoms): 186 to 1,739 s each on 16 vCPUs (AMD EPYC 9755, Intel Xeon 6975P-C).", "HSE06 single point in our DFT code (108 atoms): 14 s on one H100.", "HSE06 relaxation in our DFT code, 15 runs (108 atoms): 14 to 112 s each on one H100.", "HSE06 search for a lower electronic state in our DFT code, 5 runs (108 atoms): 50 to 116 s each on one H100.", "r²SCAN+rVV10 search for a lower electronic state in our DFT code, 6 runs (108 atoms): 606 to 1,946 s each on 16 vCPUs (AMD EPYC 9755, Intel Xeon 6975P-C).", "screened hybrid single point in our DFT code (108 atoms): 31 s on one H200.", "screened hybrid single point with a search for a lower electronic state in our DFT code, 5 runs (108 atoms): 53 to 179 s each on one H100.", "rev-vdW-DF2 single point in our DFT code (108 atoms): 26 s on 16 vCPUs (AMD EPYC).", "rev-vdW-DF2 relaxation with a search for a lower electronic state in our DFT code, 5 runs (108 atoms): 135 to 575 s each on 16 vCPUs (AMD EPYC 9755).", "r²SCAN+rVV10 spin–orbit single point in our DFT code (108 atoms): 15 s on one H200.", "r²SCAN+rVV10 spin–orbit single point with a search for a lower electronic state in our DFT code, 5 runs (108 atoms): 25 to 68 s each on one H100."]}